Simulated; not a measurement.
{"formula": "La3Ag7Si4", "space_group": "C2/m", "property": "orbital make-up of the electronic states", "method": {"name": "r²SCAN, with Löwdin's projections of the states", "program": "our DFT code", "known_error": "In our tests on 61 crystals, our DFT code and VASP agreed within 0.05 eV on a centre and 1 point on a share nine times in ten, but another choice of orbitals often changes a share by 10 to 60% of itself, and typically moves a centre by 0.1 eV, or by 0.3 for an early metal's d and 0.7 for a metal's p."}, "notes": ["Our DFT code projects the states on free atoms' orbitals, made orthogonal by Löwdin's method, and our own script averages over energy, so counts and shares are approximate.", "A shell's centre is the mean energy of the middle 80% of its filled states, over all its element's atoms, and its marks are the means around their 10% and 90% points. Its count includes its share of the bonds, so a formally empty shell has one too.", "Energies are from the Fermi level, and states are counted down to −12 eV, or −17 for La 5d and Si 3p. A shell may have gaps between its marks, so its centre is a mean and needn't be a level. Weight in a distant band can pull a mark far out, and the centre too.", "Densities of states are of both spins, and are converged to about 5%, except beside narrow peaks and in dips. Those at the Fermi level are averaged over about 0.1 eV, so beside a steep edge they take in its tail.", "The rest of the states lies in shells that aren't named, such as most elements' outer s, or in no orbital, as between the atoms. Most metals' empty p shells aren't projected on, so their neighbours' counts and shares take in part of that weight.", "The d shell of La is wide enough to take in part of the neighbours' states, so its weight in the filled states and at the Fermi level can be too high.", "The f shell of La is empty in the free atom, so its count is mixed in from other states, and its weight in the filled states and at the Fermi level depends much on the projection."], "structure": {"cell": {"a": 16.518, "b": 4.435, "c": 9.682, "beta": 125.69}, "sites": [["La", "2a", 0, 0, 0], ["La", "4i", 0.3033, 0, 0.2975], ["Ag", "2c", 0, 0, 0.5], ["Ag", "4i", 0.1564, 0, 0.418], ["Ag", "4i", 0.3303, 0, 0.9813], ["Ag", "4i", 0.4911, 0, 0.6981], ["Si", "4i", 0.1215, 0, 0.8342], ["Si", "4i", 0.3414, 0, 0.7232]], "relaxed_in": "r²SCAN", "starting_structure": "a calculated one from the Alexandria database"}, "values": {"filled_shells": {"La 5d": {"electrons_per_atom": 2.3, "centre_eV": -2.52, "lower_mark_eV": -7.0, "upper_mark_eV": -0.4}, "La 4f": {"electrons_per_atom": 0.2, "centre_eV": -1.91, "lower_mark_eV": -5.7, "upper_mark_eV": -0.2}, "Ag 4d": {"electrons_per_atom": 9.7, "centre_eV": -5.15, "lower_mark_eV": -6.0, "upper_mark_eV": -4.0}, "Si 3p": {"electrons_per_atom": 3.2, "centre_eV": -2.44, "lower_mark_eV": -5.8, "upper_mark_eV": -0.5}}, "states_at_the_fermi_level_per_eV_per_atom": 0.31, "mean_states_per_eV_per_atom_in_ranges_from_the_fermi_level": {"−1.5 to 0 eV": 0.53, "−0.3 to 0 eV": 0.33, "0 to 0.3 eV": 0.36, "0 to 1.5 eV": 0.34}, "shares_at_the_fermi_level_percent": {"La 5d": 37, "Si 3p": 31, "Ag 4d": 8, "La 4f": 5, "the rest": 18}, "states_at_the_fermi_level_per_eV_per_atom_of_its_element": {"La 5d": 0.55, "La 4f": 0.069, "Ag 4d": 0.052, "Si 3p": 0.34}}, "ground_state": {"method": "r²SCAN", "program": "our DFT code", "energy_above_hull_meV_per_atom": 85, "magnetic_order": "none"}, "notes_on_the_results": {"notes": ["Within 1.5 eV of the Fermi level the density of states, per eV and atom and averaged over about 0.1 eV, is highest (0.69) at −0.75 eV. It stays above half of that from −2.28 to −0.18 eV, which reaches beyond those 1.5 eV. Within 1.5 eV of the Fermi level it is lowest (0.17) at +0.85 eV."]}, "run_times": {"this_property": ["Our DFT code, r²SCAN single point with density of states (14 atoms, 9×9×9 k-mesh, 16×16×16 k-mesh for the density of states): 12 min on 16 vCPUs (Intel Xeon)."]}}